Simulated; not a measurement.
{"formula": "WFe4Pd", "space_group": "F-43m", "property": "magnetocrystalline anisotropy and orbital moments", "method": {"name": "r²SCAN with spin–orbit coupling, by second variation with a local stand-in for r²SCAN's exchange–correlation kernel in the spins' response", "program": "dft", "known_error": "We haven't tested its orbital moments against measurements."}, "notes": ["Orbital moments are means over a site's atoms, within atomic spheres, in second variation, and positive where parallel to the atom's spin.", "The finest k-mesh has 512 points, with 54 empty bands and a smearing of 0.1 eV.", "The remaining notes are on the crystal's structure and ground state.", "r²SCAN puts the magnetic metals Cr, Fe and Co too low in energy beside many of their compounds, so one that has been made can seem unstable, most of all where that element is among its competing phases.", "The magnetic orders were compared without spin–orbit coupling, which is strong on W, and can change which is lowest.", "r²SCAN can give a metal moments that are too large, or that the real one lacks, and can choose the wrong order."], "structure": {"cell": {"a": 6.727}, "sites": [["W", "4a", 0, 0, 0], ["Fe", "16e", 0.6259, 0.6259, 0.6259], ["Pd", "4c", 0.25, 0.25, 0.25]], "relaxed_in": "r²SCAN", "starting_structure": "a calculated one from the Alexandria database"}, "values": {"anisotropy_constant_MJ_per_m3": null, "spin_magnetisation_T": 1.3, "orbital_moments_μB": {"spins along a": {"W": -0.044, "Fe": 0.059, "Pd": 0.002}}}, "ground_state": {"method": "r²SCAN", "program": "dft", "energy_above_hull_meV_per_atom": 158, "magnetic_order": "ferrimagnetic"}, "notes_on_the_results": {"notes": ["Spin–orbit coupling is added to the collinear state by second variation. In r²SCAN the spin moments within atomic spheres are W −1.08, Fe 2.51, Pd 0.12 μB.", "The crystal and its order are cubic, so to second order in the coupling no direction is favoured. The fourth-order constant that is left isn't calculated. In a metal it is usually some hundredths of a MJ/m³, but can be much more where an atom has a large orbital moment."]}, "run_times": {"this_property": ["r²SCAN single point with force-theorem magnetic anisotropy (6 atoms, 8×8×8 k-mesh, spin-polarised): 39 s on 4 vCPUs (AMD EPYC)."]}}